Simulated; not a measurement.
{"formula": "Ti3Ni7", "space_group": "C2/m", "property": "orbital make-up of the electronic states", "method": {"name": "r²SCAN, with Löwdin's projections of the states", "program": "our DFT code", "known_error": "In our tests on 61 crystals, our DFT code and VASP agreed within 0.05 eV on a centre and 1 point on a share nine times in ten, but another choice of orbitals often changes a share by 10 to 60% of itself, and typically moves a centre by 0.1 eV, or by 0.3 for an early metal's d and 0.7 for a metal's p."}, "notes": ["Our DFT code projects the states on free atoms' orbitals, made orthogonal by Löwdin's method, and our own script averages over energy, so counts and shares are approximate.", "A shell's centre is the mean energy of the middle 80% of its filled states, over all its element's atoms, and its marks are the means around their 10% and 90% points. Its count includes its share of the bonds, so a formally empty shell has one too.", "Energies are from the Fermi level, and states are counted down to −12 eV, or −17 for Ti 3d. A shell may have gaps between its marks, so its centre is a mean and needn't be a level. Weight in a distant band can pull a mark far out, and the centre too.", "Densities of states are of both spins, and are converged to about 5%, except beside narrow peaks and in dips. Those at the Fermi level are averaged over about 0.1 eV, so beside a steep edge they take in its tail.", "The rest of the states lies in shells that aren't named, such as most elements' outer s, or in no orbital, as between the atoms. Most metals' empty p shells aren't projected on, so their neighbours' counts and shares take in part of that weight."], "structure": {"cell": {"a": 13.137, "b": 3.61, "c": 5.097, "beta": 102.72}, "sites": [["Ti", "2a", 0, 0, 0], ["Ti", "4i", 0.1934, 0, 0.6282], ["Ni", "2c", 0, 0, 0.5], ["Ni", "4i", 0.1989, 0, 0.1165], ["Ni", "4i", 0.4011, 0, 0.6919], ["Ni", "4i", 0.4026, 0, 0.1968]], "relaxed_in": "r²SCAN", "starting_structure": "a calculated one from the Alexandria database"}, "values": {"filled_shells": {"Ti 3d": {"electrons_per_atom": 3.0, "centre_eV": -2.86, "lower_mark_eV": -4.8, "upper_mark_eV": -0.8}, "Ni 3d": {"electrons_per_atom": 8.8, "centre_eV": -2.52, "lower_mark_eV": -4.1, "upper_mark_eV": -1.2}}, "states_at_the_fermi_level_per_eV_per_atom": 0.55, "mean_states_per_eV_per_atom_in_ranges_from_the_fermi_level": {"−1.5 to 0 eV": 0.91, "−0.3 to 0 eV": 0.32, "0 to 0.3 eV": 0.67, "0 to 1.5 eV": 1.08}, "shares_at_the_fermi_level_percent": {"Ti 3d": 44, "Ni 3d": 43, "the rest": 13}, "states_at_the_fermi_level_per_eV_per_atom_of_its_element": {"Ti 3d": 0.8, "Ni 3d": 0.34}}, "ground_state": {"method": "r²SCAN", "program": "our DFT code", "energy_above_hull_meV_per_atom": 47, "magnetic_order": "none"}, "notes_on_the_results": {"notes": ["Within 1.5 eV of the Fermi level the density of states, per eV and atom and averaged over about 0.1 eV, is highest (2.20) at −1.45 eV. Within 1.5 eV of the Fermi level it is lowest (0.27) at −0.15 eV.", "The remaining notes are on the crystal's structure and ground state.", "Another structure of this formula, one built by analogy with a form of Hf₃Ni₇, in space group P-1, lies 5 meV per atom below the crystal."]}, "run_times": {"this_property": ["Our DFT code, r²SCAN single point with density of states (10 atoms, 700 k-points, 4,693-point k-mesh for the density of states): 58 s on 16 vCPUs (AMD EPYC)."]}}